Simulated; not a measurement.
{"formula": "HfWMn2", "space_group": "P4/mmm", "property": "relaxed structure and formation energy", "method": {"name": "r²SCAN", "program": "dft", "known_error": "On alloys and other crystals with few anions or none in our tests, it missed measured formation enthalpies by 0.05 eV per atom and volumes by 1.5% on average. Its competing phases and elements may have used any of our builds. Put on one zero, their energies agreed within 0.13 meV per atom in nine of ten, but about one magnetic run in fifty ended in another state."}, "notes": ["A learned potential took the relaxation's first steps, and DFT finished it. No distortion of lower symmetry was looked for, except any that an order of spins or orbitals brings, so the crystal may be unstable against one.", "The values with spin–orbit coupling rest on a further run, with no atom moved. All the others leave it out.", "The hull is built from a list of measured and predicted phases of these elements, in the same method. Most of those were relaxed by a learned potential and then loosely by DFT, which in a few left the potential's cell as it was.", "In our tests the cohesive energies of 22 transition metals missed by 0.4 eV per atom on average, and a compound carries its elements' errors in proportion.", "The states at the Fermi level are averaged over about 0.1 eV.", "The formation energy is relative to hcp Hf, bcc W and antiferromagnetic δ-Mn (lower in r²SCAN than its usual form)."], "caution": "Some of these results are doubtful; see the notes after them.", "structure": {"cell": {"a": 3.04, "c": 6.173}, "sites": [["Hf", "1a", 0, 0, 0], ["W", "1b", 0, 0, 0.5], ["Mn", "2h", 0.5, 0.5, 0.2681]], "relaxed_in": "r²SCAN", "before_relaxation": {"source": "a calculated one from the Alexandria database", "space_group": "P4/mmm", "cell": {"a": 3.057, "c": 6.196}, "sites": [["Hf", "1a", 0, 0, 0], ["W", "1b", 0, 0, 0.5], ["Mn", "2h", 0.5, 0.5, 0.2666]]}}, "values": {"formation_energy_eV_per_atom": 0.054, "energy_above_hull_meV_per_atom": 198, "cohesive_energy_eV_per_atom": 5.14, "band_gap_eV": 0.0, "states_at_fermi_level_per_eV_per_atom": 0.25, "unenhanced_sommerfeld_coefficient_mJ_per_K2_per_mol_of_atoms": 0.6, "density_g_per_cm3": 13.74, "volume_Å3_per_atom": 14.26, "magnetic_order": "none", "formation_energy_with_spin_orbit_eV_per_atom": 0.05, "band_gap_with_spin_orbit_eV": 0.0, "states_at_fermi_level_with_spin_orbit_per_eV_per_atom": 0.2, "dimensions_of_bonding": 3, "is_polar": false, "nearest_neighbours_Å": {"W–Mn": 2.58, "Hf–Mn": 2.71}, "neighbours": {"Hf": "8 Mn at 2.71 Å, 4 Hf at 3.04 Å and 2 W at 3.09 Å", "W": "8 Mn at 2.58 Å, 4 W at 3.04 Å and 2 Hf at 3.09 Å", "Mn": "4 W at 2.58 Å, 4 Hf at 2.71 Å and 5 Mn (1 at 2.86 and 4 at 3.04 Å)"}, "lowest_mixture_of_other_formulas": [{"formula": "HfMn2", "space_group": "P6_3/mmc", "share_of_atoms": 0.75, "formation_energy_eV_per_atom": -0.192, "structure_is_from": "the Materials Project"}, {"formula": "W", "share_of_atoms": 0.25}], "energy_above_that_mixture_meV_per_atom": 198}, "notes_on_the_results": {"notes": ["Another structure of this formula, one built by analogy with a form of TiWMn₂, in space group Fm-3m, lies 3 meV per atom above the crystal, which counts as a tie, and has nearly the same volume.", "This is the lowest state found from 15 collinear starts. With the two compared states relaxed and with the full k-points, this state lies 146 meV per Mn below the state whose large Mn spins are parallel.", "Its electrons could fill whole bands, but these overlap the next by at least 1.42 eV."]}, "run_times": {"relaxation_and_ground_state": ["The learned potential PET-OMat, first guess at the structure, which DFT may not use (4 atoms): 7 s on 4 vCPUs (AMD EPYC).", "r²SCAN single point, 16 runs: from 8 s (4 atoms, 512 k-points, light settings) to 40 s (8 atoms, 256 k-points, spin-polarised, light settings) on 4 vCPUs (Intel Xeon), summing to 5.4 min.", "r²SCAN relaxation, 2 runs (4 atoms): 21 s (648 k-points, 6 steps) and 49 s (576 k-points, spin-polarised, 8 steps) on 4 vCPUs (Intel Xeon).", "r²SCAN relaxation, 2 runs (4 atoms, 5 steps): 12 s (3,584 k-points) and 13 s (3,150 k-points, spin-polarised) on 16 vCPUs.", "r²SCAN single point, 2 runs (4 atoms, spin-polarised, light settings): 23 s (512 k-points) and 32 s (486 k-points) on 4 vCPUs (Intel Xeon).", "r²SCAN single point with band energies (4 atoms, 810 k-points, bands at 325 k-points): 19 s on 4 vCPUs (Intel Xeon).", "r²SCAN single point with density of states (4 atoms, 2,744 k-points): 26 s on 4 vCPUs (Intel Xeon).", "r²SCAN+SOC single point with density of states (4 atoms, 2,744 k-points): 26 s on 16 vCPUs (Intel Xeon).", "Together these used 47 vCPU-minutes."]}}